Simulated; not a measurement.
{"formula": "Pd3PtCu2", "space_group": "Cmmm", "property": "electric field gradients and quadrupole couplings", "method": {"name": "r²SCAN", "program": "our DFT code", "known_error": "These runs use's own PAW data, which differ from the ground state's."}, "notes": ["The gradients are for atoms at rest. Vzz is the tensor's principal value of largest size. A coupling is the size of eQVzz/h, for the isotope's tabulated quadrupole moment Q (Stone, IAEA, INDC(NDS)-0833, 2021). A site's number counts its element's sites in the structure's order.", "Spin–orbit coupling is left out, which can move the gradients at and beside Pt. In our tests it moved some heavy elements' by next to nothing, and Bi's in Bi₂Se₃ by over half.", "We haven't compared a gradient at Pt with measurement, so the known error doesn't cover it."], "caution": "Some of these results are doubtful; see the notes after them.", "values": {"sites": {"Pd1": {"Vzz_1e21_V_per_m2": -0.91, "asymmetry": 0.8, "isotope": "105Pd", "quadrupole_coupling_size_MHz": 14.6, "highest_NQR_line_MHz": 3.98}, "Pd2": {"Vzz_1e21_V_per_m2": -0.95, "asymmetry": 0.43, "isotope": "105Pd", "quadrupole_coupling_size_MHz": 15.1, "highest_NQR_line_MHz": 4.39}, "Pt": {"Vzz_1e21_V_per_m2": -4.15, "asymmetry": 0.74, "Vzz_axis": "along b"}, "Cu": {"Vzz_1e21_V_per_m2": 0.82, "asymmetry": 0.13, "isotope": "63Cu", "quadrupole_coupling_size_MHz": 4.37, "highest_NQR_line_MHz": 2.19}}}, "structure": {"cell": {"a": 3.85, "b": 11.535, "c": 3.769}, "sites": [["Pd", "2a", 0, 0, 0], ["Pd", "4i", 0, 0.33, 0], ["Pt", "2c", 0.5, 0, 0.5], ["Cu", "4j", 0, 0.1675, 0.5]], "relaxed_in": "r²SCAN", "starting_structure": "a calculated one from the Alexandria database"}, "ground_state": {"method": "r²SCAN", "program": "our DFT code", "energy_above_hull_meV_per_atom": 30, "magnetic_order": "none"}, "notes_on_the_results": {"notes": ["At Pt, a coarser mesh of k-points changes the gradient by 7%.", "By Löwdin's projections in our DFT code, Pt's d orbitals hold 9.08 electrons, and dxy + dx²−y² − (dxz + dyz)/2 − dz² is −0.08, with z along the axis of Vzz. These counts move charge from anions to cations, so they compare only between sites with like neighbours, and to about 0.03 electron. A positive imbalance makes Vzz more positive, but uneven p orbitals, which aren't counted, often outweigh it.", "The gradient at Pd1, Pd2 and Pt is what is left of large parts that cancel. In our repeats of gradients over 0.3 × 10²¹ V/m² that passed our other checks, our DFT code's and VASP's sizes differed by over a quarter at 3 of 36 sites of Pd.", "At Pd1, Pd2 and Cu, a coarser mesh of k-points may change the gradient by up to a quarter, or by 0.04 × 10²¹ V/m² where it is small."]}, "run_times": {"this_property": ["Our DFT code, r²SCAN single point with electric field gradients (6 atoms, 4,500 k-points): 66 s on 4 vCPUs (Intel Xeon).", "Our DFT code, r²SCAN single point with electric field gradients on a coarser k-mesh as a check (6 atoms, 2,112 k-points): 46 s on 4 vCPUs (Intel Xeon).", "Our DFT code, r²SCAN single point (6 atoms, 972 k-points): 25 s on 4 vCPUs (AMD EPYC).", "Together these used 9.1 vCPU-minutes."]}}